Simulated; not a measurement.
{"formula": "VAl28", "space_group": "I-43m", "property": "magnetic moments under pressure", "method": {"name": "r²SCAN, from cells of slightly less and more volume with the shape and atoms relaxed, at 0 K", "program": "dft", "known_error": "In our tests of r²SCAN on three strongly magnetic metals, the net moment's fall with pressure was within 12% of the measured one in two of them, but three times too small in YFe₂, and in 29 crystals whose d ln m/d ln V was 1 or more, another meta-GGA found no magnetic order in half, and typically differed by a factor of two in the rest."}, "notes": ["The remaining notes are on the crystal's structure and ground state.", "r²SCAN can give a metal moments that are too large, or that the real one lacks, and can choose the wrong order."], "structure": {"cell": {"a": 9.804}, "sites": [["V", "2a", 0, 0, 0], ["Al", "8c", 0.169, 0.169, 0.169], ["Al", "24g", 0.0931, 0.0931, 0.7165], ["Al", "24g", 0.1389, 0.1389, 0.4502]], "relaxed_in": "r²SCAN", "starting_structure": "a calculated one from the Open Quantum Materials Database"}, "values": {"log_moment_slope_with_log_volume": 1.6, "hydrostatic_bulk_modulus_GPa": 86.6}, "ground_state": {"method": "r²SCAN", "program": "dft", "energy_above_hull_meV_per_atom": 103, "magnetic_order": "antiferromagnetic"}, "notes_on_the_results": {"notes": ["With 2% less and more volume (steps of 0.02 in ln V), and the shape and atoms relaxed, in the same magnetic order, the pressure changes by +1.81 and −1.66 GPa, which is a bulk modulus of 86.6 GPa.", "The integral of the spin density's size, which is 0.12 μB per atom, changes by −3.28% when squeezed and by +3.11% when stretched, so d ln m/d ln V is 1.60."]}, "run_times": {"this_property": ["r²SCAN relaxation in a fixed cell, 3 runs (58 atoms, 5×5×5 k-mesh, spin-polarised, 3 steps): 75 s to 2.2 min each on 16 vCPUs (Intel Xeon), summing to 5.2 min."]}}